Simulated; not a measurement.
{"formula": "Nb3Rh2Au", "space_group": "P4/mmm", "property": "relaxed structure and formation energy", "method": {"name": "r²SCAN", "program": "our DFT code", "known_error": "On alloys and other crystals with few anions or none in our tests, it missed measured formation enthalpies by 0.05 eV per atom and volumes by 1.5% on average. Its competing phases and elements may have used any of our builds. Put on one zero, their energies agreed within 0.13 meV per atom in nine of ten, but about one magnetic run in fifty ended in another state."}, "notes": ["A learned potential took the relaxation's first steps, and DFT finished it. No distortion of lower symmetry was looked for, except any that an order of spins or orbitals brings, so the crystal may be unstable against one.", "The values with spin–orbit coupling rest on a further run, with no atom moved. All the others leave it out. In our tests on six compounds, our DFT code and VASP differed by 0.01 eV per atom on average in the coupling's effect on the formation energy.", "The hull is built from a list of measured and predicted phases of these elements, in the same method. Most of those were relaxed by a learned potential and then loosely by DFT, which in a few left the potential's cell as it was.", "In our tests the cohesive energies of 22 transition metals missed by 0.4 eV per atom on average, and a compound carries its elements' errors in proportion.", "The states at the Fermi level are averaged over about 0.1 eV.", "A label such as Nb1 counts that element's sites, in the structure's order.", "The formation energy is relative to bcc Nb, fcc Rh and fcc Au.", "Our list of phases has no other structure of this formula, so none was compared."], "structure": {"cell": {"a": 2.841, "c": 12.042}, "sites": [["Nb", "1a", 0, 0, 0], ["Nb", "2g", 0, 0, 0.3193], ["Rh", "2h", 0.5, 0.5, 0.1619], ["Au", "1d", 0.5, 0.5, 0.5]], "relaxed_in": "r²SCAN", "before_relaxation": {"source": "a calculated one from the Alexandria database", "space_group": "P4/mmm", "cell": {"a": 2.863, "c": 12.145}, "sites": [["Nb", "1a", 0, 0, 0], ["Nb", "2g", 0, 0, 0.3196], ["Rh", "2h", 0.5, 0.5, 0.1627], ["Au", "1d", 0.5, 0.5, 0.5]]}}, "values": {"formation_energy_eV_per_atom": -0.353, "energy_above_hull_meV_per_atom": 13, "cohesive_energy_eV_per_atom": 5.95, "band_gap_eV": 0.0, "states_at_fermi_level_per_eV_per_atom": 0.85, "unenhanced_sommerfeld_coefficient_mJ_per_K2_per_mol_of_atoms": 2.0, "density_g_per_cm3": 11.65, "volume_Å3_per_atom": 16.2, "magnetic_order": "none", "formation_energy_with_spin_orbit_eV_per_atom": -0.365, "band_gap_with_spin_orbit_eV": 0.0, "states_at_fermi_level_with_spin_orbit_per_eV_per_atom": 0.86, "dimensions_of_bonding": 3, "is_polar": false, "nearest_neighbours_Å": {"Nb–Rh": 2.76, "Au–Au": 2.84}, "neighbours": {"Nb1": "8 Rh at 2.80 Å and 4 Nb at 2.84 Å [cuboctahedron]", "Nb2": "4 Rh at 2.76 Å, 4 Nb at 2.84 Å and 4 Au at 2.96 Å [cuboctahedron]", "Rh": "8 Nb (4 at 2.76 and 4 at 2.80 Å) and 4 Rh at 2.84 Å [cuboctahedron]", "Au": "4 Au at 2.84 Å and 8 Nb at 2.96 Å [cuboctahedron]"}, "lowest_mixture_of_other_formulas": [{"formula": "Nb3Au2", "space_group": "I4/mmm", "share_of_atoms": 0.417, "formation_energy_eV_per_atom": -0.193, "structure_is_from": "the Materials Project"}, {"formula": "NbRh", "space_group": "P4/mmm", "share_of_atoms": 0.417, "formation_energy_eV_per_atom": -0.452, "structure_is_from": "the Materials Project"}, {"formula": "NbRh3", "space_group": "P6_3/mmc", "share_of_atoms": 0.167, "formation_energy_eV_per_atom": -0.582, "structure_is_from": "the Materials Project"}], "energy_above_that_mixture_meV_per_atom": 13}, "notes_on_the_results": {"notes": ["No lower state came from starting with parallel or opposed spins."]}, "run_times": {"relaxation_and_ground_state": ["The learned potential PET-MAD, first guess at the structure, which DFT may not use (6 atoms): 20 s on 4 vCPUs (AMD EPYC).", "Our DFT code, r²SCAN single point, 12 runs: from 6 s (6 atoms, 288 k-points, light settings) to 28 s (12 atoms, 144 k-points, spin-polarised, light settings) on 4 vCPUs (AMD EPYC), summing to 3.2 min.", "Our DFT code, r²SCAN relaxation (6 atoms, 392 k-points, 6 steps): 14 s on 4 vCPUs (AMD EPYC).", "Our DFT code, r²SCAN relaxation (6 atoms, 864 k-points, 5 steps): 9 s on 16 vCPUs (AMD EPYC).", "Our DFT code, r²SCAN single point with band energies (6 atoms, 484 k-points, bands at 207 k-points): 14 s on 4 vCPUs (AMD EPYC).", "Our DFT code, r²SCAN single point with density of states (6 atoms, 200 k-points, 1,600-point k-mesh for the density of states): 14 s on 4 vCPUs (AMD EPYC).", "Our DFT code, r²SCAN+SOC single point with density of states (6 atoms, 200 k-points, 1,600-point k-mesh for the density of states): 15 s on 16 vCPUs (AMD EPYC).", "Together these used 23 vCPU-minutes."]}}